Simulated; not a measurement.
{"formula": "Sc2Rh4ZnSn", "space_group": "R-3m", "property": "band gap", "method": {"name": "HSE06, without phonons or spin–orbit coupling, but for the values that name the coupling", "program": "dft", "known_error": "In our tests HSE06 closed several narrow gaps, of up to 0.3 eV, and an optical one of 0.75 eV. A zero can also be false where the real crystal has a lower symmetry."}, "structure": {"cell": {"a": 4.445, "c": 21.795}, "sites": [["Sc", "6c", 0, 0, 0.2534], ["Rh", "6c", 0, 0, 0.1241], ["Rh", "6c", 0, 0, 0.3742], ["Zn", "3a", 0, 0, 0], ["Sn", "3b", 0, 0, 0.5]], "relaxed_in": "r²SCAN", "starting_structure": "a calculated one from the Alexandria database"}, "values": {"band_gap_eV": 0.0, "band_gap_with_spin_orbit_eV": 0.0}, "ground_state": {"method": "r²SCAN", "program": "dft", "energy_above_hull_meV_per_atom": 0, "band_gap_eV": 0.0, "band_gap_with_spin_orbit_eV": 0.0, "magnetic_order": "none"}, "notes_on_the_results": {"notes": ["When HSE06 is made self-consistent with spin–orbit coupling, there is still no gap."]}, "run_times": {"this_property": ["HSE06 single point with band energies (8 atoms, 108 k-points, bands at 1 k-point): 16 s on 16 vCPUs (AMD EPYC).", "r²SCAN+SOC single point with band energies (8 atoms, 256 k-points, with a search for the band edges over many further k-points): 21 s on 16 vCPUs (AMD EPYC).", "HSE06+SOC single point (8 atoms, 108 k-points): 74 s on 16 vCPUs (AMD EPYC).", "Together these used 30 vCPU-minutes."]}}